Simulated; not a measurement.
{"formula": "SrNi10P6", "space_group": "Cmce", "property": "electric field gradients and quadrupole couplings", "method": {"name": "r²SCAN", "program": "our DFT code", "known_error": "In our tests on 74 crystals, 83 quadrupole couplings of various elements lay typically 10% from the measured ones, and within 25% four times in five, though small ones can be far off."}, "notes": ["The gradients are for atoms at rest. Vzz is the tensor's principal value of largest size. A coupling is the size of eQVzz/h, for the isotope's tabulated quadrupole moment Q (Stone, IAEA, INDC(NDS)-0833, 2021). A site's number counts its element's sites in the structure's order.", "The gradient at Ni1, Ni2, Ni3 and Ni4 is less sure than the known error says. In our repeats of gradients over 0.3 × 10²¹ V/m² that passed our other checks, our DFT code's and VASP's sizes differed by over a quarter at 17 of 48 sites of Ni and 12 of 44 of Ir, against 4% of all others.", "The remaining notes are on the crystal's structure and ground state.", "A measured crystal that otherwise matches it is reported with a distortion to a lower symmetry, which the calculated one lacks."], "caution": "Some of these results are doubtful; see the notes after them.", "structure": {"cell": {"a": 6.371, "b": 15.996, "c": 8.669}, "sites": [["Sr", "4a", 0, 0, 0], ["Ni", "8e", 0.25, 0.1634, 0.25], ["Ni", "8f", 0, 0.0441, 0.6191], ["Ni", "8f", 0, 0.2069, 0.7902], ["Ni", "16g", 0.2003, 0.1736, 0.5296], ["P", "8e", 0.25, 0.3936, 0.25], ["P", "8f", 0, 0.0907, 0.3718], ["P", "8f", 0, 0.2086, 0.0723]], "relaxed_in": "r²SCAN", "starting_structure": "a calculated one from the Materials Project"}, "values": {"sites": {"Sr": {"Vzz_1e21_V_per_m2": 3.1, "asymmetry": 0.79, "isotope": "87Sr", "quadrupole_coupling_size_MHz": 22.9, "highest_NQR_line_MHz": 3.61}, "Ni1": {"Vzz_1e21_V_per_m2": 4.79, "asymmetry": 0.65, "Vzz_axis": "at 61° to its shortest bond (to P)", "isotope": "61Ni", "quadrupole_coupling_size_MHz": 18.7, "highest_NQR_line_MHz": 10.0}, "Ni2": {"Vzz_1e21_V_per_m2": -1.44, "asymmetry": 0.76, "Vzz_axis": "along a", "isotope": "61Ni", "quadrupole_coupling_size_MHz": 5.63, "highest_NQR_line_MHz": 3.07}, "Ni3": {"Vzz_1e21_V_per_m2": -2.06, "asymmetry": 0.25, "Vzz_axis": "along a", "isotope": "61Ni", "quadrupole_coupling_size_MHz": 8.09, "highest_NQR_line_MHz": 4.09}, "Ni4": {"Vzz_1e21_V_per_m2": -2.24, "asymmetry": 0.59, "Vzz_axis": "at 87° to its shortest bond (to P)", "isotope": "61Ni", "quadrupole_coupling_size_MHz": 8.77, "highest_NQR_line_MHz": 4.63}, "P1": {"Vzz_1e21_V_per_m2": 3.14, "asymmetry": 0.53}, "P2": {"Vzz_1e21_V_per_m2": -2.1, "asymmetry": 0.36}, "P3": {"Vzz_1e21_V_per_m2": -2.62, "asymmetry": 0.78}}}, "ground_state": {"method": "r²SCAN", "program": "our DFT code", "energy_above_hull_meV_per_atom": 4, "magnetic_order": "none"}, "notes_on_the_results": {"notes": ["By Löwdin's projections, Ni1's d orbitals hold 8.88 electrons, and dxy + dx²−y² − (dxz + dyz)/2 − dz² is +0.10, with z along the axis of Vzz; Ni3's d orbitals hold 8.91 electrons, and dxy + dx²−y² − (dxz + dyz)/2 − dz² is −0.04, with z along the axis of Vzz; Ni4's d orbitals hold 8.89 electrons, and dxy + dx²−y² − (dxz + dyz)/2 − dz² is −0.04, with z along the axis of Vzz. These counts move charge from anions to cations, so they compare only between sites with like neighbours, and to about 0.03 electron. A positive imbalance makes Vzz more positive, but uneven p orbitals, which aren't counted, often outweigh it.", "At Sr, P1, P2 and P3, a coarser mesh of k-points may change the gradient by up to a quarter, or by 0.04 × 10²¹ V/m² where it is small."]}, "run_times": {"this_property": ["Our DFT code, r²SCAN single point with electric field gradients, 2 runs (34 atoms): 42 s (120 k-points) and 63 s (240 k-points) on 16 vCPUs (AMD EPYC).", "Our DFT code, r²SCAN single point (34 atoms, 240 k-points): 58 s on 16 vCPUs (AMD EPYC).", "Together these used 43 vCPU-minutes."]}}